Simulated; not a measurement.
{"series": "Selective deposition: a molecule's loss from a layer of BuCCH [1-hexyne] on bare Cu(111), by each co-reactant", "what_changes": "the co-reactant", "about": "These values are gathered from the members' own records, and the series may have further members that aren't given here. A pair of members is compared in the methods that have both. The methods disagree on it if two put it in opposite orders, each by more than any stated margin, and it's otherwise too close to tell if one is within that margin. Signs are counted likewise. A percentage is null where the mean size is within the margin. Agreement between methods doesn't show that they're right.", "quantities": [{"quantity": "the energy of the fastest reaction's top, from the reactants, in eV", "methods_and_checks": ["Each member is the first loss from one small, full layer, of a molecule from its better-held half (or of the nearest pairs, for a disulfide). A molecule's going back as it came is left out of the losses by heat. Which sorts were searched depends on what lies near those molecules, such as a proton of the face's, so a difference between members may be their packings' doing. A lower path, or another reaction altogether, may exist. Plane-wave PAW DFT on slabs in the DFT code. Learned potentials proposed the structures, r²SCAN+rVV10 converged them, and any other method is a single point on those. Energies have no zero-point terms. The fastest of the searched reactions is taken for each member, by transition-state theory at 250 °C and 10 Pa, so its sort can change along the series. No rate can exceed the gas's collisions with a site. A star marks what is bound to the surface, and an amorphous face is one small patch, whose sites may not be typical. A product can fall back until its by-product leaves, or until a further step uses it up, which is assumed to take a second. An H atom that splits off an arriving molecule on a metal is assumed not to return. This method's transition states missed our check against measurements: r²SCAN+rVV10 put 18 of 19, mostly of small molecules on silicon and metals, lower against the gas than experiments do, and was off by 0.38 eV on average (76% of their mean size, or 3.7 decades in a rate at 250 °C), and rev-vdW-DF2 by 0.30 eV (59%). A second check judged r²SCAN+rVV10's mean errors by pass marks that we fixed beforehand. Its measurements are mostly of small molecules, and its desorptions mostly of weakly bound ones, near 200 K. The 55 free-energy barriers to desorption from metals were 22% off, mostly too high, which passes, but is no better than guessing one value for all (rev-vdW-DF2 was 30% off, mostly too low, and misses). Without Au and Ag r²SCAN+rVV10's error is 32%, which would miss. The 31 on bare oxides and graphite were 18% off, which passes (rev-vdW-DF2 was 29% off, and misses). The 20 prefactors of desorption were 1.5 decades off, mostly too high, which only just passes, but is no better than guessing one value for all. The 16 free-energy barriers to a first reaction on metals were 26% off, mostly too low, which misses (rev-vdW-DF2 was 26% off, mostly too low, and misses). The 14 free-energy barriers to a layer's decomposition on metals were 51% off, mostly too high, which misses, and is no better than guessing one value for all (rev-vdW-DF2 was 50% off, and misses). The worst was four times too high, in a perfect layer that left its fragments no free site, and 3 more layers gave no value. The 10 chances that a precursor reacts at a collision were 4.2 decades off, too high in 8, which misses, and is no better than guessing one value for all (rev-vdW-DF2 was 4.0 decades off, too high in 8, and misses). About half of those references are our estimates from the dose that saturates a face, whereas the calculation is for its best site. The 12 chances that H₂ or CH₄ reacts at a collision with a metal were 1.6 decades off, too high in 12, which passes (rev-vdW-DF2 was 1.0 decades off, too high in 10, and passes). The 43 full layers' densities were 27% off, which misses. On metals the outcome was right for 42 of 43 molecules that react on heating, and 18 of 27 that leave whole, which misses. Another 5 of its slowest cases hadn't ended. No rate was checked for a precursor of Mo, Ru or Hf, on a native oxide, or for any precursor on a layer. These are calculated steps on ideal slabs, and no forecast of whether or where a film grows, even where the methods agree. A rule that we built on such steps called 22 of 50 published cases of selective deposition rightly (44%), where always saying “no selectivity” gets 25."], "members": [{"member": "H₂O [water]", "note": "C₆H₉* + H₂O → BuCCH + OH*. In r²SCAN+rVV10 its products lie 0.91 eV above that top, which can matter more to its rate. Its cell is the wider one. The face has rearranged under the bound molecule, in that 1 of its Cu–C bonds parted. The binding includes that, and no barrier to it was searched for.", "r²SCAN+rVV10": 0.55, "rev-vdW-DF2": 0.73, "optB88-vdW": 0.8}]}, {"quantity": "the fastest reaction's effective free-energy barrier G at 250 °C and 10 Pa, in eV, such that its rate for a site is (kT/h) exp(−G/kT)"}]}